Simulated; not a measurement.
{"formula": "La2Ti2SiO9", "space_group": "C2/m", "property": "Seebeck coefficient against doping and temperature", "of": {"carriers": "holes"}, "method": {"name": "Boltzmann equation at a constant relaxation time, on HSE06's bands with spin–orbit coupling, as our own script fitted them to its levels and r²SCAN's", "program": "The DFT code and BoltzTraP2 26.3.1", "known_error": "In our only tests with gaps over 1 eV in r²SCAN, on three oxides and TiCoSb, whose gaps reach 2.2 eV, it fell short of all 14 measured coefficients, typically by a third."}, "notes": ["BoltzTraP2 interpolated the bands from 129 k-points that symmetry leaves distinct, and misses further points near the edges by about 2 meV.", "Each mass is that of one parabolic band with as many holes and the same conductivity or Seebeck coefficient.", "While one sign of carrier conducts, the coefficient depends on how the relaxation time changes with energy, and not on its length. The second set of values has scattering in proportion to the density of states, which in doped crystals missed measurements by more, nearly always falling short, and sometimes had the wrong sign.", "Doping only moves the Fermi level in the static crystal's bands, which is crude at 10²¹ per cm³. Phonon drag and polarons are left out, and whether the crystal can be so doped or so heated isn't calculated.", "The remaining notes are on the crystal's structure and ground state.", "In a wide-gap oxide of Ti, V, Nb, Ta, Mo or W, the gap in r²SCAN is typically 0 to 15% below the measured edge of absorption, by our tests."], "caution": "Some of these results are doubtful; see the notes after them.", "values": {"net_doping_per_cm3": [1e+18, 1e+19, 1e+20, 1e+21], "seebeck_coefficient_microvolt_per_K": {"300 K": [673, 474, 276, 82], "600 K": [739, 540, 342, 150], "900 K": [792, 593, 395, 203]}, "seebeck_coefficient_with_scattering_by_density_of_states_microvolt_per_K": {"300 K": [649, 451, 254, 54], "600 K": [702, 504, 305, 104], "900 K": [745, 547, 348, 150]}, "seebeck_coefficient_by_axis_microvolt_per_K": {"best conducting": {"300 K": [673, 474, 276, 76], "600 K": [726, 528, 330, 132], "900 K": [772, 574, 375, 179]}, "second": {"300 K": [666, 468, 269, 76], "600 K": [747, 549, 352, 169], "900 K": [815, 616, 419, 230]}, "third": {"300 K": [800, 604, 427, 284], "600 K": [888, 690, 490, 277], "900 K": [891, 692, 494, 290]}}, "conductivity_over_relaxation_time_1e18_per_ohm_m_s": {"300 K": [0.0089, 0.089, 0.88, 7.4], "600 K": [0.0062, 0.061, 0.6, 5.0], "900 K": [0.004, 0.04, 0.39, 3.4]}, "conductivity_over_relaxation_time_by_axis_1e18_per_ohm_m_s": {"best conducting": {"300 K": [0.021, 0.21, 2.1, 17], "600 K": [0.014, 0.14, 1.4, 11], "900 K": [0.0083, 0.083, 0.81, 6.9]}, "second": {"300 K": [0.0055, 0.055, 0.54, 4.1], "600 K": [0.0037, 0.037, 0.37, 3.1], "900 K": [0.0026, 0.026, 0.26, 2.3]}, "third": {"300 K": [0.00034, 0.0034, 0.034, 0.65], "600 K": [0.00091, 0.0091, 0.093, 1.1], "900 K": [0.001, 0.01, 0.11, 1.1]}}, "fermi_level_below_the_valence_band_top_eV": {"300 K": [-0.15, -0.09, -0.02, 0.07], "600 K": [-0.35, -0.23, -0.11, 0.03], "900 K": [-0.58, -0.4, -0.22, -0.03]}, "conductivity_mass_in_electron_masses": {"300 K": [3.1, 3.2, 3.2, 3.8], "600 K": [4.6, 4.6, 4.7, 5.6], "900 K": [7.1, 7.1, 7.2, 8.2]}, "seebeck_mass_in_electron_masses": {"300 K": [4.0, 4.0, 3.9, 2.9], "600 K": [3.3, 3.3, 3.3, 3.1], "900 K": [3.4, 3.4, 3.3, 3.3]}, "highest_power_factor_over_relaxation_time_1e10_W_per_m_K2_s": {"300 K": 8.5, "600 K": 12, "900 K": 14}, "doping_at_that_power_factor_per_cm3": {"300 K": 3e+20, "600 K": 6e+20, "900 K": 1e+21}, "seebeck_coefficient_at_that_power_factor_microvolt_per_K": {"300 K": 180, "600 K": 187, "900 K": 203}, "gap_of_these_bands_eV": 4.25}, "structure": {"cell": {"a": 17.025, "b": 5.744, "c": 7.66, "beta": 111.09}, "sites": [["La", "4i", 0.1057, 0, 0.6947], ["La", "4i", 0.2114, 0, 0.3042], ["Ti", "4g", 0, 0.2412, 0], ["Ti", "4i", 0.4187, 0, 0.5523], ["Si", "4i", 0.3382, 0, 0.0208], ["O", "4h", 0, 0.2783, 0.5], ["O", "4i", 0.0242, 0, 0.1779], ["O", "4i", 0.2451, 0, 0.8695], ["O", "4i", 0.3463, 0, 0.2368], ["O", "4i", 0.4726, 0, 0.814], ["O", "8j", 0.1169, 0.2576, 0.0126], ["O", "8j", 0.1605, 0.2604, 0.4819]], "relaxed_in": "r²SCAN", "starting_structure": "a measured one from the Crystallography Open Database"}, "ground_state": {"method": "r²SCAN", "program": "dft", "energy_above_hull_meV_per_atom": 0, "magnetic_order": "none"}, "notes_on_the_results": {"notes": ["The bands are r²SCAN's, corrected by a fit to HSE06's own levels at 36 k-points. Near the edges the fit misses a point that is left out of it by about 4 meV, on average.", "The bands have a gap of 4.25 eV, against a gap of 3.10 eV in r²SCAN with spin–orbit coupling. HSE06 places f bands only roughly, so these results would be unreliable if the narrow f bands of La lay near a band edge, which this calculation doesn't tell.", "Within 0.3 eV of their top, the valence bands have maxima at the zone-boundary point k = (1, 0, 0) (one valley), at a point near k = (0.36, 0, 0) (2 valleys, 0.17 eV lower), at a point near k = (0.25, 0, 0.25) (2 valleys, 0.26 eV lower), at a point near k = (0.5, 0, −0.33) (2 valleys, 0.28 eV lower) and further off at other points. Here k is in the reciprocal axes of the conventional cell. Valleys with a barrier of under 15 meV between them count as one.", "The values without an axis are for grains of all orientations side by side. In so low a symmetry the axes are the conductivity's principal ones, which are found anew at each doping and temperature. It can conduct under 5% as well along the third as it does at best, so the coefficient there is of little use.", "The highest power factor is sought among the dopings of 10¹⁷ to 10²¹ per cm³ that give the coefficient the carriers' own sign, and leave the Fermi level within 0.5 eV of the gap. At 900 K it is still rising at one of those limits."]}, "run_times": {"this_property": ["r²SCAN+SOC single point with band energies, 4 runs (28 atoms, 36 k-points): from 26 s (bands at 6 k-points) to 75 s (bands at 63 k-points) on 16 vCPUs (AMD EPYC), summing to 3.5 min.", "Gaussian-process model of a hybrid's correction to the bands, 3 runs: 1 to 2 s each on 4 vCPUs (Intel Xeon), summing to 5 s.", "HSE06+SOC single point with band energies, 5 runs (28 atoms, 15 k-points, bands at 6 k-points, light settings): 70 to 83 s each on 32 vCPUs (AMD EPYC), summing to 6.5 min.", "BoltzTraP2, band interpolation and Boltzmann transport (28 atoms, 24 bands, 129 irreducible k-points): 6 s on 4 vCPUs (Intel Xeon).", "BoltzTraP2, band interpolation and search for valleys (28 atoms, 24 bands, 129 irreducible k-points): 2 s on 4 vCPUs (Intel Xeon).", "Together these used 4.4 vCPU-hours."]}}